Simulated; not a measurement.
{"subject": "Diffusion of one In adatom on bare β-Si₃N₄(0001)", "series": ["Adatoms on bare β-Si₃N₄(0001), in which the adatom changes", "In adatoms on bare faces of compounds and semiconductors, in which the substrate changes"], "substrate": "The cell has H₁₈N₆₀Si₄₅ and one adatom, in 13.16 × 13.16 Å at 120°, and is 22.8 Å high. The slab was cut from the bulk crystal, with five atomic planes. Its lowest layers are held at the bulk's places, and their cut bonds are capped with H. Its top was annealed with the learned potential PET-MAD-S 1.6, and r²SCAN+rVV10 then chose among several forms. Its lattice constants are r²SCAN+rVV10's. This is the cleaved face, whose threefold Si and twofold N atoms have states in the gap. The crystal's own narrow channels run straight through the slab, to its held back. So a structure in which the slab's atoms have moved far can count some of that gain as binding. The clean slab was relaxed in each semilocal method, also from one random shake, which found nothing lower by over 0.02 eV.", "method": {"r²SCAN+rVV10": "Plane-wave PAW in the DFT code, with a cutoff of 510 eV (the middle of a smooth one), 2 × 2 k-points centred on Γ, Gaussian smearing of 0.01 eV extrapolated to zero, and a dipole correction. Spin is collinear, with a free moment. Each site and saddle is converged to 0.03 eV/Å on DFT's own forces, and each saddle's DFT curvature along its path is negative or nearly zero, unless a doubt says otherwise. Forces had an SCF tolerance of 1e-6 eV an atom, which is looser than the default. Each energy had the default, and the program's search for lower electronic states.", "rev-vdW-DF2": "Converged in the same way in the same cell, with a cutoff of 510 eV. r²SCAN+rVV10's points didn't give its barriers, so it had a search of its own, from those paths.", "PBEsol": "Converged in the same way in the same cell, with a cutoff of 510 eV. Its points began at r²SCAN+rVV10's, and it had no search of its own for other sites or paths.", "HSE06+D3(BJ)": "Single points on r²SCAN+rVV10's structures, at 510 eV, with the search for lower electronic states. D3 has its published weights, under which its coefficients can jump along a path, so the barriers are HSE06's without it. Only each route's highest saddle was repeated.", "search": "The learned potential PET-MAD-S v1.6.0 and then PET-OMat-S v1.0.0, corrected to this case's 230 r²SCAN+rVV10 points, proposed the structures. From 17 unlike places it found 6 sites and traced 10 paths between sites. Exchange with the surface's atoms isn't covered. Every energy here is DFT's, but which sites a saddle joins, and the stability of each point in other directions, rest on that corrected potential. Its last rounds also let routes stop at minima beneath the surface that lie above the lowest site, and those then count among its sites.", "left_out": "The energies have no zero-point or thermal part, and no spin–orbit coupling. The cell is neutral, and the surface has no defects but those named."}, "known_errors": ["Against 87 measured barriers on flat faces, mostly of metals, r²SCAN+rVV10's median error is 26% (0.08 eV), more often too high than too low, which misses our mark of 20%. Between cases that share an adatom or a substrate and differ by over 0.1 eV, it has the right order in 169 of 186 pairs, with a mean error of 47% of the mean difference. The measurements have errors too, and those of different laboratories sometimes differ severalfold. Only 9 of them aren't on metals (Ge(001), Si(001), TiO2(110), graphene), and there the median error is 31% (0.09 eV), or 26% in PBEsol.", "Against 26 measured adsorption energies of metal atoms, nearly all on metals, r²SCAN+rVV10's median error is 26% (0.53 eV; always guessing the measured median gives 15%), and it binds too strongly in 21. That misses our mark of 10%.", "A harder search from other starts, begun on another potential, was made for 19 random cases of this sort (4 slower ones, on the less symmetric faces above all, had not ended, and may do worse). It changed 1 of 18 barriers by over 0.03 eV (+0.12 eV), and 3 more had a value in only one of the searches. Rearranged structures are only met by chance, and it met one over 0.1 eV below the usual search's lowest in 4 of those cases. In one its lowest site was 0.1 eV (3%) lower.", "Thicker or wider slabs of this sort weren't tried with an adatom."], "meanings": "An adsorption energy is from the clean slab and the free atom, and is negative where the atom binds. A barrier for hopping is the highest saddle on the lowest route that was found from the adatom's lowest site to a copy of it, less that site's energy. A structure counts as rearranged, and not as a site, if an atom of the slab has left its place, or if the adatom lies over 2 Å below where it would touch the slab from above (by covalent radii).", "doubts": ["Some of these results are doubtful; see the notes after them."], "energies_eV": {"barrier for hopping, in the easiest direction": {"r²SCAN+rVV10": 0.485, "rev-vdW-DF2": 0.431, "PBEsol": 0.427, "HSE06": 0.693}, "adsorption energy": {"r²SCAN+rVV10": -3.097, "rev-vdW-DF2": -2.892, "PBEsol": -2.966, "HSE06+D3(BJ)": -3.075}, "adsorption energy in the rearranged structure": {"r²SCAN+rVV10": -3.124}}, "agreement_between_methods": ["The barrier for hopping spans 0.266 eV among these 4 methods, or 52% of their mean size.", "The adsorption energy spans 0.205 eV among these 4 methods, or 7% of their mean size.", "They agree on the sign of each energy that more than one of them gives."], "rates_per_second": {"about": "At 25, 100, 250 and 400 °C, for crossing one copy of that saddle from the site that its barrier counts from, by transition-state theory with no tunnelling or recrossing. The prefactors haven't been checked against measurements, and an error of 0.1 eV in a barrier changes a rate 49-fold at 25 °C and 5.6-fold at 400 °C.", "hopping, in the easiest direction": {"prefactor": "6.2e12, 7.8e12, 1.1e13, 1.4e13 (assumed to be kT/h, so these rates may be tenfold off or more)", "r²SCAN+rVV10": "3.9e4, 2.2e6, 2.3e8, 3.3e9", "rev-vdW-DF2": "3.2e5, 1.2e7, 7.7e8, 8.3e9", "PBEsol": "3.8e5, 1.3e7, 8.4e8, 8.9e9", "HSE06": "1.2e1, 3.4e3, 2.3e6, 9.1e7", "fastest_over_slowest": "3.1e4, 3.9e3, 3.7e2, 98"}}, "routes_in_r²SCAN+rVV10": {"barrier for hopping, in the easiest direction": "Routes of this height span the whole plane. On the corrected potential one of them has 4 moves, of 1.5, 3.1, 1.5 and 2.4 Å, and advances by (0.0, -7.6) Å. At its highest saddle it is mostly the surface's atoms that move."}, "sites_and_saddles_in_r²SCAN+rVV10": {"lowest site": {"nearest_neighbours_A": "1 N at 2.51, 1 N at 2.63, 1 Si at 2.79, 1 Si at 3.20", "height_over_the_clean_slab's_outermost_atom_A": 1.33, "most_displaced_atom_of_the_slab": "Si, by 0.33 Å", "adatom's_Bader_charge_e": 0.64, "adatom's_Hirshfeld_moment_muB": 0.44, "cell's_moment_muB": 1.0, "highest_filled_and_lowest_empty_level_at_the_sampled_k_points_from_the_vacuum_eV": {"r²SCAN+rVV10": [-5.1, -3.7], "HSE06+D3(BJ)": [-5.31, -3.53]}, "atoms_around_the_adatom_A": "In 0.00 0.00 0.00; N -1.00 1.69 -1.57; N 0.72 -2.01 -1.54; Si 2.16 0.87 -1.55; Si -0.50 0.92 -3.02; N -1.22 -0.65 -2.98; N 1.21 0.71 -3.04; N 3.17 -0.64 -1.34; Si 2.33 -2.05 -1.80; Si -0.20 -2.05 -2.97; Si -1.75 3.10 -1.80; N -3.41 -1.65 -1.55; N 3.14 2.17 -1.55"}, "saddle of the hop": {"energy_over_the_lowest_site_eV": 0.485, "nearest_neighbours_A": "1 N at 2.44, 1 N at 2.84, 1 N at 2.97, 1 N at 3.00, 1 Si at 3.18, 1 Si at 3.43", "height_over_the_clean_slab's_outermost_atom_A": 1.2, "most_displaced_atom_of_the_slab": "Si, by 0.23 Å", "adatom's_Bader_charge_e": 0.7, "adatom's_Hirshfeld_moment_muB": 0.08, "cell's_moment_muB": 1.0, "highest_filled_and_lowest_empty_level_at_the_sampled_k_points_from_the_vacuum_eV": {"r²SCAN+rVV10": [-4.78, -4.56], "HSE06+D3(BJ)": [-4.74, -4.37]}, "adatom's_rough_share_of_the_motion_along_the_path": 0.05, "atoms_around_the_adatom_A": "In 0.00 0.00 0.00; N -1.77 -0.83 -1.46; N 0.41 0.16 -2.80; N 0.67 2.53 -1.41; N 2.35 -1.20 -1.42; Si -1.33 -0.02 -2.89; Si 1.44 -1.25 -2.85; Si 1.12 1.75 -2.84; Si -2.58 -2.21 -1.67; Si -2.60 2.38 -1.50; N -1.97 1.58 -2.92; Si 0.01 -3.57 -1.49; N 0.37 -2.62 -2.90"}, "rearranged structure": {"energy_over_the_lowest_site_eV": -0.027, "nearest_neighbours_A": "1 N at 2.43, 1 N at 2.55, 1 Si at 2.70, 1 N at 3.04, 1 Si at 3.07", "height_over_the_clean_slab's_outermost_atom_A": 1.16, "most_displaced_atom_of_the_slab": "Si, by 1.69 Å, with its neighbours 1 N at 1.66, 1 N at 1.68, 1 N at 1.72 Å", "adatom's_Bader_charge_e": 0.77, "adatom's_Hirshfeld_moment_muB": 0.5, "cell's_moment_muB": 1.0, "highest_filled_and_lowest_empty_level_at_the_sampled_k_points_from_the_vacuum_eV": {"r²SCAN+rVV10": [-5.64, -4.33]}, "atoms_around_the_adatom_A": "In 0.00 0.00 0.00; N -1.22 -1.50 -1.47; N 1.20 1.77 -1.39; Si -1.83 1.44 -1.37; N 1.06 -0.59 -2.78; Si -0.65 -0.79 -2.90; N -1.32 0.82 -2.93; Si 1.80 0.99 -2.80; N -1.25 3.16 -1.21; Si 0.43 3.18 -1.65; Si -2.33 -2.72 -1.59; N 2.88 -2.26 -1.38; Si 2.05 -2.03 -2.79; N -3.57 1.27 -1.46"}}, "in_the_other_searches": {"rev-vdW-DF2": {"lowest site": {"nearest_neighbours_A": "1 N at 2.56, 1 N at 2.67, 1 Si at 2.87, 1 Si at 3.28", "size_of_the_adatom's_moment_muB": 0.38}, "saddle of the easiest hop": {"nearest_neighbours_A": "1 N at 2.46, 1 Si at 2.83, 1 N at 3.14, 1 N at 3.18, 1 Si at 3.34", "size_of_the_adatom's_moment_muB": 0.19}}}, "clean_surface": {"band_edges_on_a_Γ_centred_3x3_mesh_from_the_vacuum_eV": {"r²SCAN+rVV10": [-6.19, -3.34], "HSE06+D3(BJ)": [-6.75, -3.02]}, "the_same_at_the_k_points_of_the_adatom's_runs,_which_can_miss_the_edges": {"r²SCAN+rVV10": [-6.19, -3.35], "HSE06+D3(BJ)": [-6.75, -3.03]}}, "free_atom": {"moment_muB": {"r²SCAN+rVV10": 1.0, "rev-vdW-DF2": 1.0, "PBEsol": 1.0, "HSE06+D3(BJ)": 1.0}}, "notes_on_the_results": {"doubts": ["The search in rev-vdW-DF2 ended with a site or path that DFT hadn't converged and that might change a barrier.", "The search met a structure in which the atom has gone beneath the surface, or displaced or reacted with its atoms, and which is 0.03 eV lower in r²SCAN+rVV10. So any barriers are those of a metastable adatom, and the barrier to that structure, which wasn't calculated, may be lower.", "For the saddle of the hop, the program warned in HSE06+D3(BJ) that D3's coefficients switch near this geometry, which affects the adsorption energy."]}, "run_times": ["r²SCAN+rVV10 relaxation of a clean slab (123 atoms): 97 s on 16 vCPUs (AMD EPYC).", "search for sites and paths on the learned potential PET-MAD-S v1.6.0 (124 atoms): 164 s on 16 vCPUs (AMD EPYC).", "r²SCAN+rVV10 single points that steer the search in the DFT code, 12 runs (124 atoms): 51 to 416 s each on 16 vCPUs (AMD EPYC, AMD EPYC 9755, Intel Xeon, Intel Xeon 6975P-C).", "search for sites and paths on the learned potential PET-OMat-S v1.0.0, corrected to the DFT points so far, 33 runs (124 atoms): 132 to 6,066 s each on 16 vCPUs (AMD EPYC, Intel Xeon).", "r²SCAN+rVV10 points that settle a minimum, and its search for lower states, in the DFT code, 9 runs (124 atoms): 281 to 1,506 s each on 16 vCPUs (AMD EPYC, AMD EPYC 9755, Intel Xeon).", "r²SCAN+rVV10 points that settle a saddle, and its search for lower states, in the DFT code, 16 runs (124 atoms): 156 to 3,173 s each on 16 vCPUs (AMD EPYC, AMD EPYC 9755, Intel Xeon, Intel Xeon Platinum 8259CL, Intel Xeon Platinum 8488C).", "r²SCAN+rVV10 single point of a clean slab, with the search for lower states, in the DFT code (123 atoms): 93 s on 16 vCPUs (AMD EPYC).", "r²SCAN+rVV10 states of a free atom in the DFT code (1 atoms): 201 s on 8 vCPUs (AMD EPYC).", "r²SCAN+rVV10 single point of a clean slab, for its band edges, in the DFT code (123 atoms): 9 s on one H200.", "rev-vdW-DF2 relaxation of a clean slab, 2 runs (123 atoms): 43 to 146 s each on 16 vCPUs (AMD EPYC).", "rev-vdW-DF2 single point of a clean slab, with the search for lower states, in the DFT code (123 atoms): 86 s on 16 vCPUs (AMD EPYC).", "rev-vdW-DF2 states of a free atom in the DFT code (1 atoms): 142 s on 8 vCPUs (AMD EPYC).", "rev-vdW-DF2 points that settle a saddle, and its search for lower states, in the DFT code, 6 runs (124 atoms): 184 to 2,498 s each on 16 vCPUs (AMD EPYC 9755, Intel Xeon 6975P-C).", "rev-vdW-DF2 points that settle a minimum, and its search for lower states, in the DFT code, 4 runs (124 atoms): 381 to 535 s each on 16 vCPUs (AMD EPYC 9755, Intel Xeon Platinum 8488C).", "rev-vdW-DF2 single points that steer the search in the DFT code, 10 runs (124 atoms): 50 to 137 s each on 16 vCPUs (AMD EPYC 9755, Intel Xeon 6975P-C, Intel Xeon Platinum 8488C).", "PBEsol relaxation of a clean slab, 2 runs (123 atoms): 29 to 96 s each on 16 vCPUs (AMD EPYC).", "PBEsol single point of a clean slab, with the search for lower states, in the DFT code (123 atoms): 79 s on 16 vCPUs (AMD EPYC).", "PBEsol states of a free atom in the DFT code (1 atoms): 118 s on 8 vCPUs (AMD EPYC).", "PBEsol points that settle a saddle, and its search for lower states, in the DFT code, 3 runs (124 atoms): 277 to 1,553 s each on 16 vCPUs (AMD EPYC 9755, Intel Xeon 6975P-C, Intel Xeon Platinum 8259CL).", "PBEsol points that settle a minimum, and its search for lower states, in the DFT code (124 atoms): 246 s on 16 vCPUs (AMD EPYC 9755).", "HSE06+D3(BJ) single point of a clean slab, with the search for lower states, in the DFT code (123 atoms): 34 s on one H100.", "HSE06+D3(BJ) states of a free atom in the DFT code (1 atoms): 234 s on 8 vCPUs (AMD EPYC).", "HSE06+D3(BJ) single point of a clean slab, for its band edges, in the DFT code (123 atoms): 9 s on one H100.", "HSE06+D3(BJ) single points, with the search for lower states, in the DFT code, 2 runs (124 atoms): 69 to 93 s each on one H100.", "r²SCAN+rVV10 points that settle a saddle, and its search for lower states, in the DFT code (124 atoms): 163 s on one H100.", "r²SCAN+rVV10 points that settle a minimum, and its search for lower states, in the DFT code (124 atoms): 72 s on one H100.", "rev-vdW-DF2 points that settle a saddle, and its search for lower states, in the DFT code, 12 runs (124 atoms): 40 to 152 s each on one H100.", "rev-vdW-DF2 single points that steer the search in the DFT code, 7 runs (124 atoms): 12 to 22 s each on one H100.", "rev-vdW-DF2 points that settle a minimum, and its search for lower states, in the DFT code, 3 runs (124 atoms): 47 to 93 s each on one H100.", "PBEsol points that settle a saddle, and its search for lower states, in the DFT code, 2 runs (124 atoms): 52 to 64 s each on one H100."]}